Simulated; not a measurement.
{"formula": "K2NaTlF6", "space_group": "Fm-3m", "property": "surface energy and band edges", "of": {"face": "(1 1 1)", "termination": "half a plane of Na, with KF3 at 1.26 Å beneath it as cut"}, "method": {"name": "r²SCAN on a slab", "program": "dft"}, "notes": ["The cut leaves half of one plane on each side, and a face that ends in a whole plane can have very different values.", "The cut breaks 18.3 K–F (3.07 Å) and 9.2 Na–F (2.20 Å) bonds per nm², for the two new faces together.", "The slab is bare and stoichiometric. A learned potential (PET-OMat) chose its cut and starting positions, from which r²SCAN relaxed it, with its middle held.", "The values leave out spin–orbit coupling.", "The remaining notes are on the crystal's structure and ground state.", "A real form can lie above another if it is made at high pressure or temperature. DFT can also misrank two forms, as r²SCAN puts rutile above anatase, and hcp Co above bcc.", "The gap of a halide in r²SCAN is typically 25 to 35% too narrow, by our tests."], "caution": "Some of these results are doubtful; see the notes after them.", "values": {"surface_energy_J_per_m2": null, "ionisation_energy_eV": null, "electron_affinity_eV": null}, "structure": {"cell": {"a": 8.694}, "sites": [["K", "8c", 0.25, 0.25, 0.25], ["Na", "4a", 0, 0, 0], ["Tl", "4b", 0.5, 0.5, 0.5], ["F", "24e", 0.2525, 0, 0]], "relaxed_in": "r²SCAN", "starting_structure": "a calculated one from the Materials Project", "slab": {"atoms": 60, "thickness_A": 15.1, "surface_cell": {"a": 6.15, "b": 10.65, "gamma": 90.0}}}, "ground_state": {"method": "r²SCAN", "program": "dft", "energy_above_hull_meV_per_atom": 21, "magnetic_order": "none"}, "notes_on_the_results": {"notes": ["More than 3.5 Å below the face, neighbouring atoms move 0.6 Å against each other as the slab relaxes, so it may no longer be a piece of this crystal. So its figures are unreliable, and none is given as a value.", "The remaining notes are on the crystal's structure and ground state.", "Another structure of this formula, one from Alexandria in space group P2_1/c, lies 21 meV per atom below the crystal."], "on_the_method": {"known_error": "None applies, since it gives no value."}}, "run_times": {"this_property": ["The learned potential PET-OMat, first guess at the structure, which DFT may not use (10 atoms): 9 s on 4 vCPUs (AMD EPYC).", "The learned potential PET-OMat, screening and relaxations of candidate slabs, 4 runs (at most 128 atoms): from 2.2 min (1 face) to 7.6 min (8 faces) on 16 vCPUs (AMD EPYC), summing to 17 min.", "r²SCAN single point, 7 runs (cell with vacuum): from 15 s (50 atoms, 16 k-points) to 2.1 min (90 atoms, 9 k-points) on 16 vCPUs, summing to 5.6 min.", "r²SCAN single point, 6 runs: from 6 s (10 atoms, 96 k-points) to 24 s (30 atoms, 16 k-points, cell with vacuum) on 4 vCPUs (AMD EPYC), summing to 76 s.", "r²SCAN relaxation in a fixed cell, 7 runs (cell with vacuum): from 15 s (30 atoms, 9 k-points, 5 steps) to 2.2 min (90 atoms, 4 k-points, 11 steps) on 16 vCPUs (Intel Xeon), summing to 6.0 min.", "r²SCAN single point with band energies, 3 runs (cell with vacuum): from 39 s (50 atoms, 16 k-points, bands at 16 k-points) to 2.1 min (90 atoms, 9 k-points, bands at 15 k-points) on 16 vCPUs (Intel Xeon), summing to 4.0 min.", "r²SCAN single point with band energies, 2 runs (10 atoms, bands at 1 k-point): 4 s (3×3×3 k-mesh) and 4 s (4×4×4 k-mesh) on 4 vCPUs (AMD EPYC).", "HSE06 single point (10 atoms, 3×3×3 k-mesh): 7 s on 16 vCPUs (AMD EPYC).", "HSE06 single point (30 atoms, 4 k-points, cell with vacuum): 27 s on 16 vCPUs (Intel Xeon).", "Together these used 9.0 vCPU-hours.", "These runs were for 4 cuts of its faces together."]}}